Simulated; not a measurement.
{"formula": "TlIF6", "space_group": "R-3m", "property": "effective masses", "method": {"name": "r²SCAN without spin–orbit coupling or phonons, as the bare bands' conductivity masses, averaged over each edge's carriers at 300 K", "program": "The DFT code and BoltzTraP2 26.3.1", "known_error": "Without spin–orbit coupling, masses in compounds of Tl, Pb, Bi, Po or At can be far off, and in our tests on two lead chalcogenides were about four times the measured ones or more."}, "notes": ["A carrier's mass is the harmonic mean over directions.", "The distance to the next band is the least at one k-point, among the states within 0.1 eV of the edge.", "Spin–orbit coupling on its heavy atoms can change the masses markedly.", "Coordinates of k are in the reciprocal axes of the conventional cell.", "The remaining notes are on the crystal's structure and ground state.", "The gap of a halide in r²SCAN is typically 25 to 35% too narrow, by our tests.", "With spin–orbit coupling a gap in r²SCAN is usually too narrow, so it needn't be nearer the real one than the gap without."], "structure": {"cell": {"a": 7.87, "c": 7.913}, "sites": [["Tl", "3a", 0, 0, 0], ["I", "3b", 0, 0, 0.5], ["F", "18h", 0.1175, 0.8825, 0.6509]], "relaxed_in": "r²SCAN", "starting_structure": "a calculated one, made by putting other elements into a structure from the Materials Project or the Crystallography Open Database and relaxing it with the learned potential PET-OMat"}, "values": {"electron_mass_mₑ": 1.2, "electron_masses_by_direction_mₑ": {"in the ab plane": 1.2, "along c": 1.3}, "electron_density_of_states_mass_mₑ": 3.1, "effective_density_of_conduction_states_at_300_K_per_cm3": 1.4e+20, "conduction_bottom_at": "zone-boundary point k = (0.5, 0.5, 0)", "distance_to_the_next_conduction_band_eV": 0.29, "hole_mass_mₑ": 1.5, "hole_masses_by_direction_mₑ": {"in the ab plane": 1.1, "along c": 8.3}, "hole_density_of_states_mass_mₑ": 2.1, "effective_density_of_valence_states_at_300_K_per_cm3": 7.5e+19, "valence_top_at": "Γ", "distance_to_the_next_valence_band_eV": 1.93}, "ground_state": {"method": "r²SCAN", "program": "dft", "energy_above_hull_meV_per_atom": 61, "magnetic_order": "none"}, "run_times": {"this_property": ["r²SCAN single point with band energies (8 atoms, 80 k-points, bands at 60 k-points): 7 s on 4 vCPUs (Intel Xeon).", "r²SCAN single point with band energies, 4 runs (8 atoms, 80 k-points): from 7 s (bands at 257 k-points) to 14 s (bands at 277 k-points) on 16 vCPUs (Intel Xeon), summing to 40 s.", "BoltzTraP2, band interpolation and Boltzmann transport (8 atoms, 3 bands, 554 irreducible k-points): 5 s on 4 vCPUs (Intel Xeon).", "Together these used 11 vCPU-minutes."]}}